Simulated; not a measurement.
{"series": "AlCl3* → AlCl2* + Cl* on RuAl(100)", "what_changes": "the layer that covers the face", "about": "These values are gathered from the members' own records, and the series may have further members that aren't given here. A pair of members is compared in the methods that have both. The methods disagree on it if two put it in opposite orders, each by more than any stated margin, and it's otherwise too close to tell if one is within that margin. Signs are counted likewise. A percentage is null where the mean size is within the margin. Agreement between methods doesn't show that they're right.", "quantities": [{"quantity": "the top above the free molecule, in eV", "methods_and_checks": ["Plane-wave PAW DFT. rev-vdW-DF2 made the structures and vibrations, from starts that learned potentials proposed, and r²SCAN+rVV10, optB88-vdW and RPBE are single points on those structures. optB88-vdW is close kin to rev-vdW-DF2, so their agreement shows little. RPBE has no dispersion, so it binds large fragments too weakly, to the slab and to each other. A star marks what is adsorbed. Energies are electronic, with no zero-point energy unless they say so. PET-MAD ran with D3 dispersion. A covered cell keeps its whole layer, and no barrier to getting through that is counted. Against 15 barriers of small molecules on Ru, Rh, Ir and NiAl, derived from measurements (three are those of functionals that match molecular beams, one of them RPBE), the mean absolute error was 0.41 eV (46% of the mean size) in rev-vdW-DF2, 0.50 (55%) in r²SCAN+rVV10, 0.35 (39%) in optB88-vdW and 0.16 (18%) in RPBE. On average rev-vdW-DF2 put the 7 from the gas 0.56 eV (77%) too low, the 5 splittings on the surface 0.29 eV (31%) too low and the 3 recombinations 0.28 eV (22%) too high. In rev-vdW-DF2, 29 differences between them of over 0.2 eV (0.87 on average) were 58% off, and 86% had the right sign. So rev-vdW-DF2 missed our pass mark (0.2 eV and 25%, with differences under 50% off and 85% right in sign). RPBE met it. Trends between faces are barely tested. No measured case had a halogen, a precursor or a large ligand, or was on Mo or a silicide. That check is of clean faces. Among spectators only two values were checked, water's binding among O on Ru and CO's barrier to burning among O on Rh (with 0.44 of a layer, against the measured 0.5), and the mean absolute error was 0.18 eV (20% of the mean size) in rev-vdW-DF2, 0.33 (37%) in r²SCAN+rVV10, 0.18 (21%) in optB88-vdW and 0.27 (30%) in RPBE. These are too few for a pass."], "members": [{"member": "none", "note": "In DFT a rough band between a minimum of the reactants and one of the products showed no saddle above both, so the top is the highest minimum on it.", "rev-vdW-DF2": -1.98, "r²SCAN+rVV10": -1.97, "optB88-vdW": -2.03, "RPBE": -1.16}, {"member": "chd*, 3 in the cell, or 1.9 a nm² (chd is 1,3-cyclohexadiene, C6H8)", "note": "Its own record lists doubts.", "rev-vdW-DF2": -2.09, "r²SCAN+rVV10": -2.09, "optB88-vdW": -2.18, "RPBE": -0.83}, {"member": "dmbd*, 3 in the cell, or 1.9 a nm² (dmbd is 2,3-dimethylbutadiene, C6H10)", "note": "Its own record lists doubts. ", "rev-vdW-DF2": -1.45, "r²SCAN+rVV10": -1.47, "optB88-vdW": -1.53, "RPBE": 0.04}, {"member": "PF3*, 2 in the cell, or 1.9 a nm²", "rev-vdW-DF2": -1.97, "r²SCAN+rVV10": -2.05, "optB88-vdW": -2.07, "RPBE": -0.96}, {"member": "tmm*, 2 in the cell, or 1.9 a nm² (tmm is trimethylenemethane, C4H6)", "note": "The saddle's mode hardly changes the reacting Al–Cl distance, so it's mainly another motion, such as a turn, a slide or an approach to the slab. Its own record lists doubts.", "rev-vdW-DF2": -1.52, "r²SCAN+rVV10": -1.4, "optB88-vdW": -1.56, "RPBE": -0.06}, {"member": "Me-amd*, 4 in the cell, or 2.5 a nm² (Me-amd is N,N'-dimethylacetamidinate, C4H9N2)", "note": "Its own record lists doubts.", "rev-vdW-DF2": -1.89, "r²SCAN+rVV10": -2.0, "optB88-vdW": -2.02, "RPBE": 0.12}, {"member": "acac*, 4 in the cell, or 2.5 a nm² (acac is acetylacetonate, C5H7O2)", "note": "Its own record lists doubts.", "rev-vdW-DF2": -1.98, "r²SCAN+rVV10": -2.22, "optB88-vdW": -2.11, "RPBE": -0.37}, {"member": "(Cp)*, 5 in the cell, or 3.1 a nm² (Cp is cyclopentadienyl, C5H5)", "note": "On the lowest proposed path DFT couldn't converge this step's saddle, so the barrier is only an estimate, which may be too high or too low. Its own record lists doubts.", "r²SCAN+rVV10": -1.53, "optB88-vdW": -1.48, "RPBE": 0.2}, {"member": "Cl*, 6 in the cell, or 5.6 a nm²", "note": "Its own record lists doubts.", "rev-vdW-DF2": -1.49, "r²SCAN+rVV10": -1.62, "optB88-vdW": -1.53, "RPBE": 0.09}, {"member": "CO*, 12 in the cell, or 11.2 a nm²", "note": "Its own record lists doubts. ", "rev-vdW-DF2": 1.25, "r²SCAN+rVV10": 0.81, "optB88-vdW": 1.47, "RPBE": 4.08}, {"member": "F*, 14 in the cell, or 13.0 a nm²", "note": "Its own record lists doubts. ", "rev-vdW-DF2": -1.11, "r²SCAN+rVV10": -1.54, "optB88-vdW": -1.24, "RPBE": 0.39}, {"member": "Al*, 16 in the cell, or 14.9 a nm²", "note": "Its own record lists doubts.", "rev-vdW-DF2": -1.19, "r²SCAN+rVV10": -1.28, "optB88-vdW": -1.28, "RPBE": -0.52}, {"member": "Ru*, 24 in the cell, or 22.3 a nm²", "note": "Its own record lists doubts. ", "rev-vdW-DF2": -3.61, "r²SCAN+rVV10": -3.85, "optB88-vdW": -3.5, "RPBE": -2.19}]}]}